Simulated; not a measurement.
{"formula": "Na2CrCl2F2", "space_group": "P-1", "property": "band gap", "method": {"name": "HSE06, without phonons or spin–orbit coupling", "program": "dft", "known_error": "In our tests on 44 magnetic insulators of 3d metals, HSE06 missed the measured gap, mostly an edge of absorption, by 0.7 eV on average, and was usually too wide."}, "notes": ["Whether the gap is direct is judged in the zone of the magnetic cell, which is twice as large as the crystal's primitive cell and folds its bands.", "Excitations within a partly filled d shell can absorb light far below this gap.", "The remaining notes are on the crystal's structure and ground state.", "r²SCAN+U can choose the wrong magnetic order, or give one to a crystal that really has none."], "caution": "The crystal's structure or ground state is in some doubt; see the notes after the results.", "values": {"band_gap_eV": 3.78, "gap_type": "indirect", "least_direct_gap_eV": 3.81, "sizes_of_the_largest_moments_within_atomic_spheres_μB": {"Cr": 3.05}}, "structure": {"cell": {"a": 3.783, "b": 6.045, "c": 6.281, "alpha": 69.27, "beta": 84.6, "gamma": 72.09}, "sites": [["Na", "2i", 0.2706, 0.3815, 0.2415], ["Cr", "1a", 0, 0, 0], ["Cl", "2i", 0.3793, 0.2138, 0.707], ["F", "2i", 0.1611, 0.7134, 0.9016]], "relaxed_in": "r²SCAN+U (U = 1 eV on Cr)", "starting_structure": "a calculated one from the Alexandria database"}, "ground_state": {"method": "r²SCAN+U", "program": "dft", "energy_above_hull_meV_per_atom": 14, "band_gap_eV": 2.19, "magnetic_order": "antiferromagnetic"}, "notes_on_the_results": {"notes": ["The remaining notes are on the crystal's structure and ground state.", "The lowest calculated mixture of competing phases rests on the fitted energy of Cr, with which that metal's compounds are usually off by 0.1 eV for each of its atoms, and seldom by over 0.3. Alloys and other metal-rich compounds of Cr are left out in r²SCAN+U, and one of them might lower the mixture."]}, "run_times": {"this_property": ["HSE06 single point with band energies (14 atoms, 36 k-points, bands at 7 k-points, spin-polarised): 36 s on 16 vCPUs (Intel Xeon)."]}}